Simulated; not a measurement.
{"formula": "CaAgMgF6", "space_group": "P4_2nm", "property": "infrared spectrum", "method": {"name": "r²SCAN, from the harmonic vibrations at Γ and the Born charges, with those charges from Berry phases, and with the electronic permittivity in HSE06", "program": "dft", "known_error": "In our tests of r²SCAN on 200 measured infrared and Raman lines of 41 crystals, half of the frequencies were within 1.6% and nine in ten within 7%, soft ones worst, but no intensity was compared with a measurement; none of those tests was on a magnet."}, "notes": ["In our tests HSE06's electronic permittivity was 5% below the measured one in MnO, and 7 to 25% below PBEsol+U's in four oxides.", "By symmetry, the optical modes are 3B1 + 9B2, seen in Raman spectra alone; 8A1 + 14E, seen in both Raman and infrared spectra; and 3A2, seen in neither.", "Only a few kinds of bond are examined in naming a mode's motion, so it may also stretch others.", "The magnetic order has less symmetry than the atoms, and the modes are averaged over its domains, so any splitting that it causes is left out.", "The lines are at their harmonic, transverse frequencies, and a negative one is imaginary. Stability away from Γ wasn't calculated. Intensities are areas, averaged over directions and for a mole of the formula as it's written. A relative one has the largest as 100, and is null where symmetry forbids the line. Brackets give the direction of the field that is absorbed. Only the main shares of the kinetic energy are given.", "The remaining notes are on the crystal's structure and ground state.", "r²SCAN can choose the wrong magnetic order, or give one to a crystal that really has none."], "caution": "Some of these results are doubtful; see the notes after them.", "structure": {"cell": {"a": 4.888, "c": 10.283}, "sites": [["Ag", "2a", 0, 0, 0], ["Ca", "2a", 0, 0, 0.3279], ["Mg", "2a", 0, 0, 0.6662], ["F", "4c", 0.185, 0.185, 0.8129], ["F", "4c", 0.1958, 0.1958, 0.5108], ["F", "4c", 0.2173, 0.2173, 0.1653]], "relaxed_in": "r²SCAN", "starting_structure": "a calculated one from the Alexandria database"}, "values": {"infrared_active_lines": 22, "strongest_line_cm-1": null, "as_calculated_for_the_unstable_structure": {"strongest_line_cm-1": 452, "its_intensity_km_per_mol": 484, "total_intensity_km_per_mol": 2530, "highest_polar_longitudinal_frequency_cm-1": 556, "lines": [{"frequency_cm-1": -90, "symmetry": "E (⊥ c)", "relative_intensity": 3, "raman_active": true, "kinetic_energy": "F 88%"}, {"frequency_cm-1": 38, "symmetry": "B1", "relative_intensity": null, "raman_active": true, "kinetic_energy": "F 100%"}, {"frequency_cm-1": 64, "symmetry": "E (⊥ c)", "relative_intensity": 2, "raman_active": true, "kinetic_energy": "Ag 56%, F 26%, Ca 17%"}, {"frequency_cm-1": 82, "symmetry": "A2", "relative_intensity": null, "raman_active": false, "kinetic_energy": "F 100%"}, {"frequency_cm-1": 98, "symmetry": "E (⊥ c)", "relative_intensity": 9, "raman_active": true, "kinetic_energy": "F 45%, Ca 31%"}, {"frequency_cm-1": 123, "symmetry": "B2", "relative_intensity": null, "raman_active": true, "kinetic_energy": "Ag 76%, F 16%"}, {"frequency_cm-1": 137, "symmetry": "A2", "relative_intensity": null, "raman_active": false, "kinetic_energy": "F 100%"}, {"frequency_cm-1": 145, "symmetry": "E (⊥ c)", "relative_intensity": 0, "raman_active": true, "kinetic_energy": "F 44%, Ag 39%"}, {"frequency_cm-1": 161, "symmetry": "E (⊥ c)", "relative_intensity": 3, "raman_active": true, "kinetic_energy": "F 82%, Ag 16%"}, {"frequency_cm-1": 170, "symmetry": "E (⊥ c)", "relative_intensity": 38, "raman_active": true, "kinetic_energy": "F 77%"}, {"frequency_cm-1": 174, "symmetry": "B1", "relative_intensity": null, "raman_active": true, "kinetic_energy": "F 100%"}, {"frequency_cm-1": 182, "symmetry": "E (⊥ c)", "relative_intensity": 22, "raman_active": true, "kinetic_energy": "F 73%, Ca 21%"}, {"frequency_cm-1": 189, "symmetry": "B2", "relative_intensity": null, "raman_active": true, "kinetic_energy": "Ca 50%, F 42%"}, {"frequency_cm-1": 211, "symmetry": "A1 (∥ c)", "relative_intensity": 0, "raman_active": true, "kinetic_energy": "Ag 52%, Ca 28%, F 17%"}, {"frequency_cm-1": 218, "symmetry": "B1", "relative_intensity": null, "raman_active": true, "kinetic_energy": "F 100%"}, {"frequency_cm-1": 223, "symmetry": "B2", "relative_intensity": null, "raman_active": true, "kinetic_energy": "F 61%, Mg 35%"}, {"frequency_cm-1": 231, "symmetry": "A2", "relative_intensity": null, "raman_active": false, "kinetic_energy": "F 100%"}, {"frequency_cm-1": 265, "symmetry": "E (⊥ c)", "relative_intensity": 0, "raman_active": true, "kinetic_energy": "F 93%"}, {"frequency_cm-1": 274, "symmetry": "A1 (∥ c)", "relative_intensity": 37, "raman_active": true, "kinetic_energy": "F 49%, Ca 29%"}, {"frequency_cm-1": 281, "symmetry": "E (⊥ c)", "relative_intensity": 12, "raman_active": true, "kinetic_energy": "F 64%, Mg 22%"}, {"frequency_cm-1": 303, "symmetry": "E (⊥ c)", "relative_intensity": 0, "raman_active": true, "kinetic_energy": "F 42%, Mg 38%, Ca 18%"}, {"frequency_cm-1": 310, "symmetry": "A1 (∥ c)", "relative_intensity": 20, "raman_active": true, "kinetic_energy": "F 84%"}, {"frequency_cm-1": 322, "symmetry": "E (⊥ c)", "relative_intensity": 1, "raman_active": true, "kinetic_energy": "Mg 37%, Ca 32%, F 29%"}, {"frequency_cm-1": 333, "symmetry": "A1 (∥ c)", "relative_intensity": 62, "raman_active": true, "kinetic_energy": "F 79%"}, {"frequency_cm-1": 335, "symmetry": "B2", "relative_intensity": null, "raman_active": true, "kinetic_energy": "F 73%, Ca 15%", "motion": "stretches Mg–F"}, {"frequency_cm-1": 343, "symmetry": "B2", "relative_intensity": null, "raman_active": true, "kinetic_energy": "F 90%"}, {"frequency_cm-1": 356, "symmetry": "A1 (∥ c)", "relative_intensity": 21, "raman_active": true, "kinetic_energy": "F 62%, Mg 35%", "motion": "stretches Mg–F"}, {"frequency_cm-1": 357, "symmetry": "E (⊥ c)", "relative_intensity": 85, "raman_active": true, "kinetic_energy": "F 80%, Ag 19%"}, {"frequency_cm-1": 388, "symmetry": "A1 (∥ c)", "relative_intensity": 17, "raman_active": true, "kinetic_energy": "F 81%, Mg 17%"}, {"frequency_cm-1": 403, "symmetry": "B2", "relative_intensity": null, "raman_active": true, "kinetic_energy": "F 90%"}, {"frequency_cm-1": 420, "symmetry": "E (⊥ c)", "relative_intensity": 82, "raman_active": true, "kinetic_energy": "F 68%, Ca 21%", "motion": "stretches Mg–F"}, {"frequency_cm-1": 430, "symmetry": "B2", "relative_intensity": null, "raman_active": true, "kinetic_energy": "F 80%"}, {"frequency_cm-1": 442, "symmetry": "A1 (∥ c)", "relative_intensity": 0, "raman_active": true, "kinetic_energy": "F 97%"}, {"frequency_cm-1": 452, "symmetry": "E (⊥ c)", "relative_intensity": 100, "raman_active": true, "kinetic_energy": "Mg 50%, F 48%", "motion": "stretches Mg–F"}, {"frequency_cm-1": 465, "symmetry": "B2", "relative_intensity": null, "raman_active": true, "kinetic_energy": "F 84%"}, {"frequency_cm-1": 488, "symmetry": "A1 (∥ c)", "relative_intensity": 8, "raman_active": true, "kinetic_energy": "F 91%", "motion": "stretches Mg–F"}, {"frequency_cm-1": 517, "symmetry": "B2", "relative_intensity": null, "raman_active": true, "kinetic_energy": "F 64%, Mg 28%", "motion": "stretches Mg–F"}]}}, "ground_state": {"method": "r²SCAN", "program": "dft", "energy_above_hull_meV_per_atom": 86, "magnetic_order": "antiferromagnetic"}, "notes_on_the_results": {"notes": ["The second strongest line, at 357 cm⁻¹, is 85% as strong as the strongest, so a small error could make them change places. No line or strength counts as a value, since the structure is unstable.", "The Born charges, as means over directions and each element's atoms, are 2.21 for Ag, 2.42 for Ca, 2.24 for Mg and −1.14 for F. A line's dipole needn't follow from the mean Born charges, since their principal values run from −1.92 to −0.62 for F.", "An imaginary frequency means that in r²SCAN the crystal would distort along that vibration. Moving the atoms along the vibration at 90i cm⁻¹ would lower the space group to Cm or Pc, or further, depending on how its components are combined.", "The remaining notes are on the crystal's structure and ground state.", "Without a U, the gap in r²SCAN of a compound with moments on an open d shell can be several times too narrow."]}, "run_times": {"this_property": ["r²SCAN finite-difference Γ-point phonons with their ground state (36 atoms, 84 k-points, spin-polarised): 77 min on 16 vCPUs (Intel Xeon).", "r²SCAN single point with Berry-phase polarisation, 55 runs (36 atoms, 128 k-points, spin-polarised): 56 s to 4.2 min each on 16 vCPUs, summing to 2.4 h.", "HSE06 single point (36 atoms, 24 k-points, spin-polarised): 1.9 min on 16 vCPUs (Intel Xeon).", "HSE06 DFPT permittivity and Born charges with their ground state (36 atoms, 24 k-points, further k-points of its own for the field's response, spin-polarised): 34 min on 32 vCPUs (Intel Xeon).", "Together these used 77 vCPU-hours."]}}